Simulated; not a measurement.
{"material": "Hf0.5Zr0.5O2 with Mg on 3.12% of the cation sites and compensating vacancies on 1.56% of the O sites, as a (111) film at -2% biaxial strain", "series": ["Hf0.5Zr0.5O2 with 1 X on cation sites and 1 anion vacancy, in a cell of 32 formula units, as a (111) film at -2% strain: the element X changes", "Hf0.5Zr0.5O2 with 1 Mg on cation sites and 1 anion vacancy, in a cell of 32 formula units, as a (111) film: the strain changes", "Fluorite oxides with 1 Mg on cation sites and 1 anion vacancy, in a cell of 32 formula units, as a (111) film at -2% strain: the host changes", "Hf0.5Zr0.5O2 with n Mg on cation sites and n anion vacancies, in a cell of 32 formula units, as a (111) film at -2% strain: the number n changes"], "method": "Plane-wave PAW DFT in our DFT code, with static nuclei, in a neutral periodic cell of 32 formula units, Zr16Hf15MgO63. Structures were searched with the learned potential PET-MAD, which also proposed the steps, and relaxed on r²SCAN+rVV10's forces at the k-point (¼, ¼, ¼). Values in r²SCAN, PBEsol and LDA are each relaxed again in that functional, on its own lattice, and HSE06's are single points on the r²SCAN+rVV10 structures. Energies, gaps and charges are taken on four k-points that include Γ, after a search for lower electronic states, which also tries spin in the main method, and in the others if the gap is narrow. A gap is between the last filled and the first empty level there, a defect's included. The smooth cutoff is centred at 570 eV, or 510 eV in HSE06. The film is a bulk cell with no surfaces, whose plane is held at this strain from the same composition's stress-free polar phase (positive is tensile). It can stretch and shear out of that plane. The polar phase's long axis is a, its polar and spacer layers alternate along b, and its polar axis is c. Space groups are those of the pure oxides. The starting state was tested for a plateau by relaxing its atoms further, towards 0.001 eV/Å, and then its cell if they moved, and any fall of over 0.5 meV per formula unit was kept. The reversed states and any minimum on a route weren't tested so. The cations are in one fixed quasi-random arrangement. Coordinations are Hoppe's effective ones, with their weighted bond lengths. The dopants' and vacancies' sites aren't searched again in the reversed state, so it can differ in energy. Uniform reversal is a climbing elastic band on which the rows of anions along c are held in step, as is the ions' net shift along a and b. The atoms are otherwise free. A barrier is its top over the starting state. That top wasn't tested for a second unstable direction, so a lower way may lie beside it. The polarisation is half the charge that a reversal moves along c, by Berry phases. Those phases, and the images' and the reversed state's energies, are at (¼, ¼, ¼). The steepest slope is the field along c at which the band's own path would run downhill throughout. Nothing is relaxed in a field, so it only estimates the intrinsic coercive field. Real films switch by nuclei and moving walls, at lower fields. The free path holds no atoms, and its barrier depends on the cell's size. It was searched with PET-MAD, on which its way between the saddles rests. The other methods have only the saddle that is highest in the main one.", "known_errors": ["The checks against measurements give mean differences, for r²SCAN+rVV10 unless another method is named. Our marks were set beforehand. A value's is in brackets, and changes between compositions or stresses have to be within 50% of their size, with 80% going the right way.", "The polarisation by the tetragonal route, against spontaneous ones inferred from Y-doped HfO2 films: 12% off on 3 values (mark 20%). This met our marks.", "That polarisation, against √3 times the remanent one of (111) HfO2 films with Ce, Y or Zr: 2.1 times as large on 5 values (mark 20%); the changes are 46% off; 2 of 2 go the right way. This missed our marks. A remanent value counts only the part of a film that is polar and switches.", "The steepest slope of a uniform reversal's energy against its polarisation, on the route where it's least, against the coercive fields along c of (111) HfO2 films with Ce, Y or Zr: 7.7 times as large on 5 values (mark 50%). This missed our marks. Films switch by nuclei and moving walls.", "Barriers have no measured values. Other dopants weren't checked, nor the effects of vacancies or strain.", "VASP's r²SCAN+rVV10 differs by 4% on 22 barriers (of 74 meV per formula unit on average).", "In undoped crystals, on 24 barriers (of 106 meV per formula unit on average), the differences from the RPA are 5% for r²SCAN+rVV10, 7% for r²SCAN, 5% for PBEsol, 9% for LDA and 12% for HSE06.", "The free path is searched twice, the second time harder, and the lower sound one is kept. ", "Our DFT code warns that the Berry phases' mesh is coarse, but 2×2×4 k-points changed 15 polarisations by 0.3% at most.", "Another quasi-random arrangement of the dopants changed 48 uniform barriers by 11% on average, and 37 meV per formula unit at most."], "starting_state": {"r²SCAN+rVV10": {"a_b_c_A": [5.196, 5.013, 5.042], "angles_deg": [88.4, 88.6, 88.5], "volume_per_cation_site_A3": 32.8, "by_element": {"Mg": {"coordination": 5.5, "bond_A": 2.081, "bader_charge_e": 1.77}, "Hf": {"coordination": 6.7, "bond_A": 2.114, "bader_charge_e": 2.72}, "Zr": {"coordination": 6.7, "bond_A": 2.13, "bader_charge_e": 2.69}, "O": {"coordination": 3.4, "bond_A": 2.121, "bader_charge_e": -1.36}}, "mean_anion_shifts_from_fluorite_A": {"tetragonal_along_a": 0.337, "polar_along_c": 0.282, "antipolar_along_c": 0.278}, "mean_stress_in_the_plane_GPa": -7.8}, "gap_eV": {"r²SCAN+rVV10": 4.13, "HSE06": 5.29}}, "uniform_reversal": {"by the tetragonal structure": {"motion": "The threefold oxygens go back through their fluorite sites, and the same layers end polar.", "barrier_meV_per_formula_unit": {"r²SCAN+rVV10": 42.3, "r²SCAN": 40.4, "PBEsol": 39.9, "LDA": 37.6, "HSE06": 36.2}, "polarisation_uC_per_cm2": {"r²SCAN+rVV10": 52.5, "r²SCAN": 50.9, "PBEsol": 53.1, "LDA": 54.8}, "steepest_slope_as_a_field_there_and_back_MV_per_cm": {"r²SCAN+rVV10": [12.1, 8.7], "r²SCAN": [11.3, 8.0], "PBEsol": [11.9, 8.3], "LDA": [11.6, 8.6]}, "reversed_state's_energy_meV_per_formula_unit": {"r²SCAN+rVV10": 13.9, "r²SCAN": 14.0, "PBEsol": 12.9, "LDA": 13.2}, "r²SCAN+rVV10": {"tetragonal_minimum": "a distorted one, in which only 48% of the Hf and Zr that could have eight bonds keep them", "polarisation_normal_to_the_film_uC_per_cm2": 31.4, "anions'_mean_travel_against_the_cations_A": 0.556, "effective_charge_of_an_anion_over_that_travel_e": -1.97, "images": {"charge_switched_uC_per_cm2": [0.0, 7.4, 16.1, 28.3, 38.3, 50.1, 60.7, 67.7, 74.9, 81.8, 91.2, 98.5, 105.0], "energy_meV_per_formula_unit": [0.0, 10.3, 31.1, 42.3, 36.7, 23.3, 15.8, 23.4, 36.3, 40.6, 33.3, 20.5, 13.9], "largest_force_left_eV_per_A": 0.04}}, "top": {"r²SCAN+rVV10": {"a_b_c_A": [5.21, 5.044, 5.056], "angles_deg": [87.9, 88.3, 88.0], "volume_per_cation_site_A3": 33.16, "by_element": {"Mg": {"coordination": 5.4, "bond_A": 2.095, "bader_charge_e": 1.77}, "Hf": {"coordination": 6.4, "bond_A": 2.112, "bader_charge_e": 2.73}, "Zr": {"coordination": 6.4, "bond_A": 2.128, "bader_charge_e": 2.69}, "O": {"coordination": 3.3, "bond_A": 2.12, "bader_charge_e": -1.36}}, "mean_anion_shifts_from_fluorite_A": {"tetragonal_along_a": 0.291, "polar_along_c": 0.127, "antipolar_along_c": 0.108}, "mean_stress_in_the_plane_GPa": -5.1}, "gap_eV": {"r²SCAN+rVV10": 4.43, "HSE06": 5.57}}}, "with the layers changing roles": {"motion": "The spacer layers turn polar as the polar ones turn into spacers. Halfway is the Pbcn structure, or the tetragonal one where the antipolar shift vanishes.", "barrier_meV_per_formula_unit": {"r²SCAN+rVV10": 48.3, "r²SCAN": 43.2, "PBEsol": 45.6, "LDA": 47.4, "HSE06": 40.3}, "polarisation_uC_per_cm2": {"r²SCAN+rVV10": 53.7, "r²SCAN": 51.0, "PBEsol": 53.2, "LDA": 55.3}, "steepest_slope_as_a_field_there_and_back_MV_per_cm": {"r²SCAN+rVV10": [9.4, 6.2], "r²SCAN": [8.8, 5.2], "PBEsol": [9.0, 5.7], "LDA": [9.0, 6.1]}, "reversed_state's_energy_meV_per_formula_unit": {"r²SCAN+rVV10": 25.3, "r²SCAN": 25.0, "PBEsol": 26.2, "LDA": 28.4}, "antipolar_shift_near_halfway_A": {"r²SCAN+rVV10": 0.03, "r²SCAN": 0.04, "PBEsol": 0.03, "LDA": 0.02}, "r²SCAN+rVV10": {"polarisation_normal_to_the_film_uC_per_cm2": 32.0, "anions'_mean_travel_against_the_cations_A": 0.568, "effective_charge_of_an_anion_over_that_travel_e": -1.96, "images": {"charge_switched_uC_per_cm2": [0.0, 9.7, 20.2, 30.8, 40.8, 49.0, 55.4, 62.3, 70.3, 79.7, 87.8, 97.2, 107.3], "energy_meV_per_formula_unit": [0.0, 11.5, 30.2, 36.7, 32.7, 29.2, 29.2, 34.9, 43.5, 48.4, 43.9, 32.6, 25.3], "largest_force_left_eV_per_A": 0.08}}, "top": {"r²SCAN+rVV10": {"a_b_c_A": [5.229, 5.031, 5.073], "angles_deg": [87.8, 87.9, 87.9], "volume_per_cation_site_A3": 33.29, "by_element": {"Mg": {"coordination": 5.2, "bond_A": 2.079, "bader_charge_e": 1.77}, "Hf": {"coordination": 6.2, "bond_A": 2.103, "bader_charge_e": 2.73}, "Zr": {"coordination": 6.3, "bond_A": 2.128, "bader_charge_e": 2.69}, "O": {"coordination": 3.2, "bond_A": 2.116, "bader_charge_e": -1.36}}, "mean_anion_shifts_from_fluorite_A": {"tetragonal_along_a": 0.308, "polar_along_c": -0.135, "antipolar_along_c": 0.134}, "mean_stress_in_the_plane_GPa": -5.4}, "gap_eV": {"r²SCAN+rVV10": 4.3, "HSE06": 5.43}}}, "across the cation planes": {"motion": "The threefold oxygens go on through a plane of cations, by the Pbcm structure. That moves charge the opposite way to the other two routes.", "barrier_meV_per_formula_unit": {"r²SCAN+rVV10": 131.0, "r²SCAN": 142.5, "PBEsol": 134.3, "LDA": 129.9, "HSE06": 157.6}, "polarisation_uC_per_cm2": {"r²SCAN+rVV10": 65.0, "r²SCAN": 66.1, "PBEsol": 64.8, "LDA": 64.9}, "steepest_slope_as_a_field_there_and_back_MV_per_cm": {"r²SCAN+rVV10": [14.7, 15.0], "r²SCAN": [15.5, 16.1], "PBEsol": [15.3, 15.6], "LDA": [16.8, 16.0]}, "reversed_state's_energy_meV_per_formula_unit": {"r²SCAN+rVV10": 1.5, "r²SCAN": 1.9, "PBEsol": 1.5, "LDA": 1.1}, "r²SCAN+rVV10": {"polarisation_normal_to_the_film_uC_per_cm2": 38.8, "anions'_mean_travel_against_the_cations_A": 0.676, "effective_charge_of_an_anion_over_that_travel_e": -2.0, "images": {"charge_switched_uC_per_cm2": [0.0, 7.7, 17.7, 31.2, 47.7, 65.8, 83.9, 99.9, 112.9, 122.5, 130.1], "energy_meV_per_formula_unit": [0.0, 7.0, 29.2, 68.0, 111.5, 131.0, 112.3, 70.1, 31.1, 8.3, 1.5], "largest_force_left_eV_per_A": 0.04}}, "top": {"r²SCAN+rVV10": {"a_b_c_A": [5.22, 4.976, 4.973], "angles_deg": [89.6, 89.0, 88.6], "volume_per_cation_site_A3": 32.28, "by_element": {"Mg": {"coordination": 5.0, "bond_A": 2.007, "bader_charge_e": 1.76}, "Hf": {"coordination": 6.1, "bond_A": 2.103, "bader_charge_e": 2.71}, "Zr": {"coordination": 6.0, "bond_A": 2.113, "bader_charge_e": 2.67}, "O": {"coordination": 3.1, "bond_A": 2.095, "bader_charge_e": -1.35}}, "mean_anion_shifts_from_fluorite_A": {"tetragonal_along_a": 0.357, "polar_along_c": 0.615, "antipolar_along_c": 0.614}, "mean_stress_in_the_plane_GPa": -5.7}, "gap_eV": {"r²SCAN+rVV10": 3.97, "HSE06": 5.09}}}}, "easiest_uniform_route": {"r²SCAN+rVV10": "by the tetragonal structure", "r²SCAN": "by the tetragonal structure", "PBEsol": "by the tetragonal structure", "LDA": "by the tetragonal structure", "HSE06": "by the tetragonal structure"}, "lowest_free_path_found": {"search": "PET-MAD relaxed 14 paths, towards 3 reversed states. The one that was kept, by its r²SCAN+rVV10 top, began as the route across the cation planes, taken by single rows of oxygen. It has 7 high summits in PET-MAD, of which r²SCAN+rVV10 refined 1.", "barrier_meV_per_formula_unit": {"r²SCAN+rVV10": 27.2, "r²SCAN": 27.6, "PBEsol": 25.2, "LDA": 27.6, "HSE06": 29.4}, "PET-MAD": {"deepest_well_on_the_way_under_both_polar_states_meV_per_formula_unit": 18}, "r²SCAN+rVV10": {"barrier_eV_per_cell": 0.87, "barrier_over_the_lowest_uniform_one": 0.64, "rows_of_oxygen_at_the_top": {"under a fifth of the way": 0, "on their way": 4, "over four fifths of the way": 4}}, "top": {"r²SCAN+rVV10": {"a_b_c_A": [5.174, 5.032, 5.083], "angles_deg": [87.7, 88.4, 88.5], "volume_per_cation_site_A3": 33.03, "by_element": {"Mg": {"coordination": 5.7, "bond_A": 2.101, "bader_charge_e": 1.77}, "Hf": {"coordination": 6.6, "bond_A": 2.111, "bader_charge_e": 2.72}, "Zr": {"coordination": 6.6, "bond_A": 2.133, "bader_charge_e": 2.68}, "O": {"coordination": 3.4, "bond_A": 2.119, "bader_charge_e": -1.36}}, "mean_anion_shifts_from_fluorite_A": {"tetragonal_along_a": 0.301, "polar_along_c": 0.832, "antipolar_along_c": 0.832}, "mean_stress_in_the_plane_GPa": -5.1}, "gap_eV": {"r²SCAN+rVV10": 4.2, "HSE06": 5.38}}}, "changes": {"from": "Hf0.5Zr0.5O2 with Mg on 3.12% of the cation sites and compensating vacancies on 1.56% of the O sites, as a (111) film at 0% biaxial strain", "the barrier to uniform reversal by the tetragonal structure, in meV per formula unit": {"r²SCAN+rVV10": -6.7, "r²SCAN": -8.7, "PBEsol": -6.5, "LDA": -5.3, "HSE06": -10.7, "methods_agree_on_the_sign": "yes"}, "the barrier to uniform reversal with the layers changing roles, in meV per formula unit": {"r²SCAN+rVV10": -9.5, "r²SCAN": -13.2, "PBEsol": -9.7, "LDA": -7.0, "HSE06": -14.8, "methods_agree_on_the_sign": "yes"}, "the barrier to uniform reversal across the cation planes, in meV per formula unit": {"r²SCAN+rVV10": -15.0, "r²SCAN": -14.2, "PBEsol": -13.5, "LDA": -17.1, "HSE06": -14.6, "methods_agree_on_the_sign": "yes"}, "the barrier on the lowest free path found, in meV per formula unit": {"r²SCAN+rVV10": -18.1, "r²SCAN": -18.5, "PBEsol": -17.9, "LDA": -10.7, "HSE06": -14.9, "methods_agree_on_the_sign": "yes", "note": "The two paths lead to different reversed states, by different routes, which the methods can rank differently. The two paths differ in kind, as only one has its rows in step at its top."}, "the polarisation that reverses by the tetragonal structure, in μC/cm²": {"r²SCAN+rVV10": 3.0, "r²SCAN": 3.1, "PBEsol": 3.0, "LDA": 2.9, "methods_agree_on_the_sign": "yes"}, "the polarisation that reverses across the cation planes, in μC/cm²": {"r²SCAN+rVV10": -1.3, "r²SCAN": -1.5, "PBEsol": -1.2, "LDA": -1.1, "methods_agree_on_the_sign": "yes"}}, "r²SCAN+rVV10_structure_at_the_top_by_the_tetragonal_structure": {"cell_A": [[10.418, 0.211, 0.162], [0.145, 10.086, 0.162], [0.145, 0.211, 10.108]], "fractional_positions": {"Mg": "0.0196 0.0250 0.0208", "Hf": "0.0099 0.0042 0.5065; 0.9930 0.2388 0.7600; 0.0127 0.5031 0.5017; 0.9920 0.7539 0.2497; 0.2518 0.2496 0.5142; 0.2595 0.7559 0.5139; 0.4854 0.2437 0.2552; 0.4896 0.2482 0.7496; 0.5036 0.4985 0.0099; 0.4999 0.4973 0.5049; 0.4837 0.7374 0.2579; 0.7401 0.0157 0.7577; 0.7642 0.2432 0.0106; 0.7636 0.2540 0.5164; 0.7425 0.7441 0.0315", "Zr": "0.9883 0.2465 0.2558; 0.0023 0.5059 0.0081; 0.0033 0.7370 0.7454; 0.2431 0.0099 0.2578; 0.2437 0.0070 0.7702; 0.2571 0.2481 0.0065; 0.2387 0.5101 0.2529; 0.2500 0.5067 0.7646; 0.2494 0.7633 0.0137; 0.5146 0.0047 0.0076; 0.5050 0.0033 0.5085; 0.4889 0.7457 0.7568; 0.7460 0.0095 0.2619; 0.7446 0.5032 0.2702; 0.7452 0.5101 0.7674; 0.7638 0.7505 0.5192", "O": "0.1439 0.1443 0.1437; 0.1027 0.1414 0.3935; 0.1412 0.1226 0.6392; 0.1168 0.1426 0.8903; 0.0831 0.3966 0.1587; 0.1632 0.3929 0.4028; 0.0900 0.3745 0.6465; 0.1621 0.3936 0.9073; 0.1354 0.6365 0.1251; 0.1024 0.6373 0.3767; 0.1462 0.6236 0.6264; 0.1037 0.6272 0.8774; 0.0970 0.8903 0.1516; 0.1661 0.8946 0.4041; 0.0972 0.8747 0.6398; 0.1337 0.8817 0.8931; 0.3958 0.1140 0.1356; 0.3499 0.1161 0.3888; 0.3914 0.1215 0.6362; 0.3621 0.1199 0.8849; 0.3352 0.3613 0.1533; 0.4116 0.3558 0.4079; 0.3398 0.3650 0.6508; 0.4123 0.3678 0.8988; 0.3878 0.6168 0.1326; 0.3498 0.6166 0.3842; 0.3974 0.6207 0.6324; 0.3500 0.6266 0.8835; 0.3394 0.8595 0.1614; 0.4201 0.8546 0.4132; 0.3392 0.8640 0.6585; 0.4080 0.8691 0.9096; 0.6434 0.1285 0.1283; 0.6008 0.1292 0.3762; 0.6392 0.1416 0.6283; 0.6093 0.1410 0.8798; 0.5836 0.3853 0.1586; 0.6578 0.3854 0.4106; 0.5882 0.3999 0.6615; 0.6661 0.3953 0.9149; 0.6334 0.6241 0.1432; 0.6021 0.6330 0.3908; 0.6473 0.6437 0.6455; 0.6012 0.6399 0.8955; 0.5914 0.8797 0.1619; 0.6707 0.8960 0.4227; 0.5869 0.9029 0.6753; 0.6833 0.9001 0.9199; 0.8929 0.1178 0.1440; 0.8532 0.1174 0.3943; 0.8942 0.1120 0.6409; 0.8611 0.1080 0.8899; 0.8330 0.3604 0.1578; 0.9100 0.3653 0.4093; 0.8333 0.3537 0.6691; 0.9144 0.3636 0.9070; 0.8875 0.6168 0.1451; 0.8527 0.6164 0.3964; 0.9005 0.6062 0.6432; 0.8557 0.6449 0.8938; 0.8394 0.8604 0.1538; 0.9194 0.8603 0.4111; 0.8424 0.8563 0.6816"}}, "run_times": ["tighter r²SCAN+rVV10 relaxations of the phases in our DFT code, 6 runs (95 atoms): 82 to 160 s each on 8 vCPUs (AMD EPYC, Intel Xeon).", "one route's r²SCAN+rVV10 relaxations and elastic bands in our DFT code, with starts and steps from PET-MAD, 3 runs (95 atoms): 953 to 1,193 s each on 4 vCPUs (AMD EPYC).", "one route's r²SCAN+rVV10 relaxations and elastic bands in our DFT code, with starts and steps from PET-MAD (95 atoms): 343 s on 16 vCPUs (AMD EPYC).", "a search for paths with PET-MAD, and its r²SCAN+rVV10 saddles in our DFT code (95 atoms): 1,067 s on 8 vCPUs (AMD EPYC).", "a search for paths with PET-MAD, and its r²SCAN+rVV10 saddles in our DFT code (95 atoms): 3,918 s on 16 vCPUs (Intel Xeon).", "r²SCAN+rVV10 single points in our DFT code, with a search for lower electronic states and Bader charges (95 atoms): 1,142 s on 8 vCPUs (AMD EPYC).", "the phases, bands and saddle relaxed again in r²SCAN, in our DFT code, with steps from PET-MAD (95 atoms): 2,706 s on 8 vCPUs (Intel Xeon).", "tighter r²SCAN relaxations of the phases in our DFT code (95 atoms): 1,085 s on 8 vCPUs (Intel Xeon).", "r²SCAN single points in our DFT code, with a search for lower electronic states (95 atoms): 2,754 s on 8 vCPUs (Intel Xeon).", "the phases, bands and saddle relaxed again in PBEsol, in our DFT code, with steps from PET-MAD (95 atoms): 1,720 s on 8 vCPUs (Intel Xeon).", "tighter PBEsol relaxations of the phases in our DFT code (95 atoms): 1,156 s on 8 vCPUs (Intel Xeon).", "PBEsol single points in our DFT code, with a search for lower electronic states (95 atoms): 403 s on 8 vCPUs (Intel Xeon).", "the phases, bands and saddle relaxed again in LDA, in our DFT code, with steps from PET-MAD (95 atoms): 1,926 s on 8 vCPUs (Intel Xeon).", "tighter LDA relaxations of the phases in our DFT code (95 atoms): 174 s on 8 vCPUs (AMD EPYC).", "LDA single points in our DFT code, with a search for lower electronic states (95 atoms): 218 s on 8 vCPUs (Intel Xeon).", "HSE06 single points in our DFT code, with a search for lower electronic states (95 atoms): 3,036 s on 16 vCPUs (Intel Xeon).", "r²SCAN+rVV10 single points in our DFT code, with a search for lower electronic states and Berry phases (95 atoms): 1,472 s on 8 vCPUs (AMD EPYC).", "r²SCAN single points in our DFT code, with a search for lower electronic states and Berry phases (95 atoms): 3,744 s on 8 vCPUs (Intel Xeon).", "PBEsol single points in our DFT code, with a search for lower electronic states and Berry phases (95 atoms): 905 s on 8 vCPUs (Intel Xeon).", "LDA single points in our DFT code, with a search for lower electronic states and Berry phases (95 atoms): 544 s on 8 vCPUs (Intel Xeon)."]}